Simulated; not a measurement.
{"series": "Exchange of hydroxide, oxide or water for C₃H₆O₃, to give Ti(IV) with 1 × L-lactate, at a net charge of q", "what_changes": "the net charge q, by protons", "about": "These values are gathered from the members' own records, and the series may have further members that aren't given here. A pair of members is compared in the methods that have both. The methods disagree on it if two put it in opposite orders, each by more than any stated margin, and it's otherwise too close to tell if one is within that margin. Signs are counted likewise. A percentage is null where the mean size is within the margin. Agreement between methods doesn't show that they're right.", "quantities": [{"quantity": "log₁₀ K of exchange, with 12 outer waters", "methods_and_checks": ["Single points in def2-TZVPD and SMD water, with any CCSD(T) in a local approximation (DLPNO) and near its basis limit, on B3LYP-D4's structures and vibrations of the lowest forms that a learned potential proposed, at 25 °C. Any CCSD(T) has ωB97M-V's outer waters. All methods share their arrangements, which scatter by about 6 kJ/mol a solute, so small differences between members may be chance. We found too few measured constants of this sort to check it. As a rough guide, this is the check of our binding constants. Against 553 binding constants that were measured, or follow from measured constants, ωB97M-V's values with 12 outer waters were 2.5 powers of ten off on average (50% of their mean size), with a mean error of +1.8.", "The local approximation can err more for a metal's oxo ions than for other species. On seven such reactions it was within 0.04 eV of canonical CCSD(T) for four, and off by 1.0, 2.2 and 2.3 powers of ten for the rest, the last being for HMnO₄'s pKa with no outer waters, which it puts at −2.0 against the canonical −4.3 (about 50% off)."], "members": [{"member": "q = +2", "note": "[TiO(H₂O)₅]²⁺ + C₃H₆O₃ ⇌ [Ti(C₃H₅O₃)(OH)(H₂O)₃]²⁺ + 2 H₂O.", "ωB97M-V": 3.8, "PBE0-D3(BJ)": 5.3, "r²SCAN-D4": 6.5}, {"member": "q = 0", "note": "[Ti(OH)₄(H₂O)₂] + C₃H₆O₃ ⇌ [Ti(C₃H₄O₃)(OH)₂(H₂O)₂] + 2 H₂O.", "ωB97M-V": 14.4, "PBE0-D3(BJ)": 14.7, "r²SCAN-D4": 14.0, "CCSD(T)": 16.0}, {"member": "q = −2", "note": "[TiO(OH)₄]²⁻ + C₃H₆O₃ ⇌ [TiO(C₃H₄O₃)(OH)₂]²⁻ + 2 H₂O.", "ωB97M-V": 11.1, "PBE0-D3(BJ)": 12.0, "r²SCAN-D4": 10.2, "CCSD(T)": 11.9}]}, {"quantity": "log₁₀ K of exchange, with no outer waters", "methods_and_checks": ["Single points in def2-TZVPD and SMD water, with any CCSD(T) in a local approximation (DLPNO) and near its basis limit, on B3LYP-D4's structures and vibrations of the lowest forms that a learned potential proposed, at 25 °C. Each species' form was chosen by ωB97M-V, allowing for outer waters, and so needn't be its lowest without them, or in another method. We found too few measured constants of this sort to check it. As a rough guide, this is the check of our binding constants. Against 553 binding constants that were measured, or follow from measured constants, ωB97M-V's values with no outer waters were 9.3 powers of ten off on average (185% of their mean size), with a mean error of +9.3.", "The local approximation can err more for a metal's oxo ions than for other species. On seven such reactions it was within 0.04 eV of canonical CCSD(T) for four, and off by 1.0, 2.2 and 2.3 powers of ten for the rest, the last being for HMnO₄'s pKa with no outer waters, which it puts at −2.0 against the canonical −4.3 (about 50% off)."], "members": [{"member": "q = +2", "note": "[TiO(H₂O)₅]²⁺ + C₃H₆O₃ ⇌ [Ti(C₃H₅O₃)(OH)(H₂O)₃]²⁺ + 2 H₂O.", "ωB97M-V": -0.4, "PBE0-D3(BJ)": 1.0, "r²SCAN-D4": 2.0, "LC-ωPBE-D3(BJ)": -0.6}, {"member": "q = 0", "note": "[Ti(OH)₄(H₂O)₂] + C₃H₆O₃ ⇌ [Ti(C₃H₄O₃)(OH)₂(H₂O)₂] + 2 H₂O.", "ωB97M-V": 8.9, "PBE0-D3(BJ)": 9.5, "r²SCAN-D4": 9.2, "LC-ωPBE-D3(BJ)": 9.8, "CCSD(T)": 10.6}, {"member": "q = −2", "note": "[TiO(OH)₄]²⁻ + C₃H₆O₃ ⇌ [TiO(C₃H₄O₃)(OH)₂]²⁻ + 2 H₂O.", "ωB97M-V": 15.3, "PBE0-D3(BJ)": 16.0, "r²SCAN-D4": 15.6, "LC-ωPBE-D3(BJ)": 16.3, "CCSD(T)": 16.1}]}, {"quantity": "the product's shortest bond from the centre to that ligand, in Å", "methods_and_checks": ["B3LYP-D4 in C-PCM water, with no outer waters. Each species' form was chosen by ωB97M-V, allowing for outer waters, and so needn't be its lowest without them, or in another method."], "members": [{"member": "q = +2", "note": "In [Ti(C₃H₅O₃)(OH)(H₂O)₃]²⁺.", "B3LYP-D4": 1.798}, {"member": "q = 0", "note": "In [Ti(C₃H₄O₃)(OH)₂(H₂O)₂].", "B3LYP-D4": 1.832}, {"member": "q = −2", "note": "In [TiO(C₃H₄O₃)(OH)₂]²⁻.", "B3LYP-D4": 1.947}]}]}